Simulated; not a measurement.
{"formula": "K2TcI2Br4", "space_group": "C2/m", "property": "orbital make-up of the electronic states", "method": {"name": "r²SCAN+rVV10, with Löwdin's projections of the states", "program": "our DFT code", "known_error": "In our tests on 61 crystals, our DFT code and VASP agreed within 0.05 eV on a centre and 1 point on a share nine times in ten, but another choice of orbitals often changes a share by 10 to 60% of itself, and typically moves a centre by 0.1 eV, or by 0.3 for an early metal's d and 0.7 for a metal's p."}, "notes": ["Our DFT code projects the states on free atoms' orbitals, made orthogonal by Löwdin's method, and our own script averages over energy, so counts and shares are approximate.", "A shell's centre is the mean energy of the middle 80% of its filled states, over all its element's atoms, and its marks are the means around their 10% and 90% points. Its count includes its share of the bonds, so a formally empty shell has one too.", "Energies are from the valence-band top, and states are counted down to −12 eV, or −17 for K 3p, I 5p and Br 4p. A shell may have gaps between its marks, so its centre is a mean and needn't be a level. Weight in a distant band can pull a mark far out, and the centre too.", "The shares of the highest filled and the lowest empty state are means over any states that are degenerate with them. Those within 0.3 eV can differ, since a flatter band nearby can outweigh that state.", "The rest of the states lies in shells that aren't named, such as most elements' outer s, or in no orbital, as between the atoms. Most metals' empty p shells aren't projected on, so their neighbours' counts and shares take in part of that weight.", "These states are calculated without spin–orbit coupling, which would split Br 4p and I 5p.", "The remaining notes are on the crystal's structure and ground state.", "Without a U, the gap in r²SCAN+rVV10 of a compound with moments on an open d shell can be several times too narrow.", "With spin–orbit coupling a gap in r²SCAN+rVV10 is usually too narrow, so it needn't be nearer the real one than the gap without.", "r²SCAN+rVV10 can choose the wrong magnetic order, or give one to a crystal that really has none."], "structure": {"cell": {"a": 13.023, "b": 7.387, "c": 7.544, "beta": 124.51}, "sites": [["K", "4i", 0.25, 0, 0.7836], ["Tc", "2a", 0, 0, 0], ["I", "4i", 0.2504, 0, 0.3169], ["Br", "8j", 0.0328, 0.2404, 0.7993]], "relaxed_in": "r²SCAN+rVV10", "starting_structure": "a calculated one from the Alexandria database"}, "values": {"filled_shells": {"K 3p": {"electrons_per_atom": 6.0, "centre_eV": -12.51, "lower_mark_eV": -12.6, "upper_mark_eV": -12.5}, "Tc 4d": {"electrons_per_atom": 5.4, "centre_eV": -2.64, "lower_mark_eV": -3.8, "upper_mark_eV": -0.4}, "I 5p": {"electrons_per_atom": 5.4, "centre_eV": -1.12, "lower_mark_eV": -3.1, "upper_mark_eV": -0.1}, "Br 4p": {"electrons_per_atom": 5.4, "centre_eV": -1.84, "lower_mark_eV": -3.6, "upper_mark_eV": -0.4}}, "shares_within_0.3_eV_of_the_valence_band_top_percent": {"I 5p": 59, "Br 4p": 33, "Tc 4d": 7, "the rest": 1}, "shares_within_0.3_eV_of_the_conduction_band_bottom_percent": {"Tc 4d": 78, "Br 4p": 12, "I 5p": 6, "the rest": 3}, "shares_of_the_highest_filled_state_percent": {"I 5p": 65, "Br 4p": 34, "the rest": 1}, "shares_of_the_lowest_empty_state_percent": {"Tc 4d": 77, "Br 4p": 9, "I 5p": 9, "the rest": 5}}, "ground_state": {"method": "r²SCAN+rVV10", "program": "our DFT code", "energy_above_hull_meV_per_atom": 10, "magnetic_order": "antiferromagnetic"}, "notes_on_the_results": {"notes": ["The highest energy at which K 3p holds most of the states is −12.43 eV, and the next band begins 0.90 eV above that."]}, "run_times": {"this_property": ["Our DFT code, r²SCAN+rVV10 single point with density of states (18 atoms, 48 k-points, 384-point k-mesh for the density of states, spin-polarised): 1.9 min on 16 vCPUs (Intel Xeon)."]}}